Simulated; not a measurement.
{"formula": "Sc4TiCu5", "space_group": "P4/mmm", "property": "relaxed structure and formation energy", "method": {"name": "r²SCAN", "program": "dft", "known_error": "On alloys and other crystals with few anions or none in our tests, it missed measured formation enthalpies by 0.05 eV per atom and volumes by 1.5% on average. Its competing phases and elements may have used any of our builds. Put on one zero, their energies agreed within 0.13 meV per atom in nine of ten, but about one magnetic run in fifty ended in another state."}, "notes": ["A learned potential took the relaxation's first steps, and DFT finished it. No distortion of lower symmetry was looked for, except any that an order of spins or orbitals brings, so the crystal may be unstable against one.", "The hull is built from a list of measured and predicted phases of these elements, in the same method. Most of those were relaxed by a learned potential and then loosely by DFT, which in a few left the potential's cell as it was.", "In our tests the cohesive energies of 22 transition metals missed by 0.4 eV per atom on average, and a compound carries its elements' errors in proportion.", "The states at the Fermi level are averaged over about 0.1 eV.", "A label such as Sc1 counts that element's sites, in the structure's order.", "The formation energy is relative to hcp Sc (ferromagnetic in r²SCAN, unlike the real metal; the moments lower that metal by about 40 meV per Sc atom), ω-Ti (lower in r²SCAN than its usual form) and fcc Cu.", "Our list of phases has no other structure of this formula, so none was compared.", "r²SCAN can give a metal moments that are too large, or that the real one lacks, and can choose the wrong order."], "caution": "Some of these results are doubtful; see the notes after them.", "structure": {"cell": {"a": 3.204, "c": 15.989}, "sites": [["Sc", "2g", 0, 0, 0.1928], ["Sc", "2g", 0, 0, 0.3977], ["Ti", "1a", 0, 0, 0], ["Cu", "1d", 0.5, 0.5, 0.5], ["Cu", "2h", 0.5, 0.5, 0.0881], ["Cu", "2h", 0.5, 0.5, 0.2959]], "relaxed_in": "r²SCAN", "before_relaxation": {"source": "a calculated one from the Alexandria database", "space_group": "P4/mmm", "cell": {"a": 3.211, "c": 16.235}, "sites": [["Sc", "2g", 0, 0, 0.1933], ["Sc", "2g", 0, 0, 0.3975], ["Ti", "1a", 0, 0, 0], ["Cu", "1d", 0.5, 0.5, 0.5], ["Cu", "2h", 0.5, 0.5, 0.0877], ["Cu", "2h", 0.5, 0.5, 0.296]]}}, "values": {"formation_energy_eV_per_atom": -0.22, "energy_above_hull_meV_per_atom": 24, "cohesive_energy_eV_per_atom": 4.25, "band_gap_eV": 0.0, "states_at_fermi_level_per_eV_per_atom": 0.63, "unenhanced_sommerfeld_coefficient_mJ_per_K2_per_mol_of_atoms": 1.49, "density_g_per_cm3": 5.52, "volume_Å3_per_atom": 16.41, "magnetic_order": "ferromagnetic", "kind_of_order_is_decided_in_this_method": false, "net_moment_μB_per_formula_unit": 1.2, "dimensions_of_bonding": 3, "is_polar": false, "nearest_neighbours_Å": {"Ti–Cu": 2.67, "Sc–Cu": 2.79}, "neighbours": {"Sc1": "8 Cu (4 at 2.80 and 4 at 2.82 Å), 1 Ti at 3.08 Å and 5 Sc (4 at 3.20 and 1 at 3.28 Å)", "Sc2": "8 Cu at 2.79 Å and 6 Sc (4 at 3.20, 1 at 3.27 and 1 at 3.28 Å)", "Ti": "8 Cu at 2.67 Å, 2 Sc at 3.08 Å and 4 Ti at 3.20 Å", "Cu1": "8 Sc at 2.79 Å and 6 Cu (4 at 3.20 and 2 at 3.26 Å)", "Cu2": "4 Ti at 2.67 Å, 4 Sc at 2.82 Å and 5 Cu (1 at 2.82 and 4 at 3.20 Å)", "Cu3": "8 Sc (4 at 2.79 and 4 at 2.80 Å) and 6 Cu (4 at 3.20, 1 at 3.26 and 1 at 3.32 Å)"}, "lowest_mixture_of_other_formulas": [{"formula": "ScCu", "space_group": "Pm-3m", "share_of_atoms": 0.8, "formation_energy_eV_per_atom": -0.27, "structure_is_from": "the Materials Project"}, {"formula": "TiCu", "space_group": "P4/nmm", "share_of_atoms": 0.2, "formation_energy_eV_per_atom": -0.143, "structure_is_from": "the Materials Project"}], "energy_above_that_mixture_meV_per_atom": 24}, "notes_on_the_results": {"notes": ["The magnetic order is undecided, since the lowest states are too close to rank with confidence."]}, "run_times": {"relaxation_and_ground_state": ["The learned potential PET-MAD, first guess at the structure, which DFT may not use (10 atoms): 16 s on 4 vCPUs (AMD EPYC).", "r²SCAN single point, 5 runs (10 atoms): from 9 s (50 k-points, spin-polarised) to 43 s (512 k-points, spin-polarised) on 4 vCPUs (AMD EPYC), summing to 1.9 min.", "r²SCAN single point, 7 runs (spin-polarised): from 17 s (20 atoms, 144 k-points, light settings) to 76 s (40 atoms, 108 k-points, light settings) on 16 vCPUs (AMD EPYC), summing to 4.2 min.", "r²SCAN relaxation, 3 runs (spin-polarised): from 21 s (10 atoms, 256 k-points, 5 steps) to 61 s (20 atoms, 256 k-points, 4 steps) on 16 vCPUs (AMD EPYC), summing to 1.8 min.", "r²SCAN single point (20 atoms, 144 k-points, spin-polarised, light settings): 22 s on 16 vCPUs (AMD EPYC).", "r²SCAN single point with band energies (10 atoms, 512 k-points, bands at 145 k-points, spin-polarised): 19 s on 16 vCPUs (AMD EPYC).", "Together these used 1.9 vCPU-hours."]}}